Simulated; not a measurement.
{"formula": "Gd4Ni2Zn3", "space_group": "P2/m", "property": "Mössbauer parameters", "of": {"nucleus": "155Gd"}, "method": {"name": "r²SCAN", "program": "dft", "known_error": "In our tests its isomer shifts missed 17 measured ones by 0.02 mm/s on average, of a range of 0.7."}, "notes": ["The parameters are for atoms at rest. Velocities are for the γ ray of 86.5 keV. The coupling is eQVzz, for the ground level's tabulated quadrupole moment Q of +1270 mb (Stone, IAEA, INDC(NDS)-0833, 2021). A site's number counts its element's sites in the structure's order.", "The isomer shift is against a source in SmPd₃, from the density at the nucleus by a straight line that is fitted to the measured shifts of 17 sites. Thirteen of those sites are in closely related silicides, and none is in an oxide. In our tests on three metals, Vzz was 0.4 to 1.6 times the measured one.", "Spin–orbit coupling is left out, which can move the gradients at and beside Gd. In our tests it moved some heavy elements' by next to nothing, and Bi's in Bi₂Se₃ by over half.", "The gradients are those of the magnetic state, whose order, uneven filling of the orbitals or slight distortion can give a site a gradient or an asymmetry that the structure's symmetry forbids.", "Where the asymmetry is near 1, the signs and Vzz's axis say little.", "The remaining notes are on the crystal's structure and ground state.", "r²SCAN can choose the wrong magnetic order in a metal."], "structure": {"cell": {"a": 7.068, "b": 3.611, "c": 7.652, "beta": 105.69}, "sites": [["Gd", "2m", 0.0764, 0, 0.7156], ["Gd", "2m", 0.3888, 0, 0.2012], ["Ni", "2n", 0.3372, 0.5, 0.893], ["Zn", "1b", 0, 0.5, 0], ["Zn", "2n", 0.3115, 0.5, 0.5224]], "relaxed_in": "r²SCAN", "starting_structure": "a calculated one from the Open Quantum Materials Database"}, "values": {"sites": {"Gd1": {"isomer_shift_mm_per_s": 0.13, "quadrupole_coupling_mm_per_s": 4.86, "Vzz_1e21_V_per_m2": 11.1, "asymmetry": 0.52, "Vzz_axis": "at 62° to its shortest bond (to Ni)"}, "Gd2": {"isomer_shift_mm_per_s": 0.23, "quadrupole_coupling_mm_per_s": 1.37, "Vzz_1e21_V_per_m2": 3.12, "asymmetry": 0.95, "Vzz_axis": "at 44° to its shortest bond (to Ni)"}}, "mean_isomer_shift_mm_per_s": 0.18}, "ground_state": {"method": "r²SCAN", "program": "dft", "energy_above_hull_meV_per_atom": 24, "magnetic_order": "antiferromagnetic"}, "notes_on_the_results": {"notes": ["No hyperfine field is given, since in our tests at Eu and Gd its contact part was 3 to 8 times the whole measured field."]}, "run_times": {"this_property": ["r²SCAN single point with electric field gradients, 2 runs (18 atoms, spin-polarised): 94 s (252 k-points) and 2.7 min (504 k-points) on 16 vCPUs (Intel Xeon)."]}}